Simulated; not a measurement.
{"subject": "A step of wet etching: the Si–Si bond of SiH(SiH₃)F–SiH₃, attacked in water by peracetic acid with HF, as an oxidant, with 3 further water molecules", "context": "The cluster is a free molecule that stands for one site of silicon, with no lattice to hold it. The etchant is met in mixtures of HF, H₂O₂ and acetic acid. Clusters and etchants are crossed systematically, so this needn't be a workable etch, and one step's rate isn't a film's etch rate.", "cluster_smiles": "F[SiH:1]([SiH3])[SiH3:2]", "etchant_smiles": "[OH:3][O:4]C(C)=O.F", "numbered_atoms": "1 is the centre, 2 leaves it, and 3 or an atom like it attacks, and parts from 4. Protons on N, O, S and halogens are free to move, so the names are of the starting forms.", "total_charge": 0, "method": {"search": "A learned potential (OrbMol-v2), with a correction for the solvent that we fitted to DFT, searched at random for the complexes, intermediates and saddles, with protons passing directly or by way of the other molecules. It kept only paths on which the named etchant breaks the named bond, though a water may bind the centre too, and which leave the cluster's other bonds whole. So an attack by another of the molecules, on another bond or on a capping group may be faster. Most of that search ran on a quicker network that we taught to copy the potential, which then refined the lowest. All structures are closed shells, so no path by way of radicals, or of the solid's own electrons and holes, was searched.", "structures_and_vibrations": "B3LYP-D4 in PySCF, in a C-PCM continuum of water with SMD's radii (but at least 2 Å for metals), then converged the lowest candidates, followed each saddle downhill to both its ends by relaxations in short steps, and gave the vibrations, by differences of its forces. Its basis is def2-SVP on H to F, and def2-TZVP on heavier atoms without the main groups' f functions, with diffuse functions on N, chalcogens and halogens. Every structure, vibration and energy here is from DFT or beyond. ", "energies": "Final energies are single points by PySCF, in the def2-TZVPD basis with density fitting, in SMD's continuum of water at 25 °C, with SMD18's radii for Br and I and at least 2 Å for each metal. Elements past Kr have def2's scalar-relativistic core potentials, and there is no other relativity, no spin–orbit coupling and no counterpoise correction. The second continuum is C-PCM, with 1.2 times the van der Waals radii (1.32 Å for H, and at least 2.4 Å for metals) and no surface tensions. The values in a vacuum are on the same structures. There most ions with two or more negative charges don't bind their last electrons, which only the basis holds in. CCSD(T) is a composite estimate of its basis limit in a vacuum, with ωB97M-V's solvation energy added: Hartree–Fock in quadruple zeta, MP2's correlation extrapolated from triple and quadruple zeta (both by PySCF), and Psi4's DLPNO-CCSD(T) less its local MP2 in triple zeta, with its normal cut-offs, but for a tight one on pairs and looser ones on triples. The bases are jun-cc-pV(n+d)Z for H, B to F and Al to Cl, cc-pwCVnZ for the d block, and aug-cc-pwCVnZ less its highest diffuse shell for the heavier p block, with core potentials from Cu on. The d block's outer cores and the heavier p block's d shells are correlated, and other cores are frozen. On 14 small reactions of ours, the local approximation was 0.014 eV (0.6% of their mean size) from canonical CCSD(T) on average, and at most 0.04 eV (3%), and bound every complex a little too weakly.", "charges_and_bond_orders": "Charges, Wiberg's bond orders (both in intrinsic atomic orbitals) and frontier levels are ωB97M-V's in SMD. Atoms are numbered by their lines in that point's own structure, and angles are in degrees.", "free_energies": "A free energy adds to each method's energy the zero-point and thermal terms of a rigid rotor and harmonic oscillator, with Grimme's free-rotor entropy for soft modes, at 1 mol/L. Each state is the lowest arrangement that was found for it, with no symmetry number or entropy of conformers, so values are for one bond. Changes of conformer and of hydrogen bonds, the moves of protons away from an intermediate's centre or within the reactants' and products' complexes, and a metal's uptake of water are all taken to be fast.", "barriers_and_rates": "The barrier is the largest rise in free energy along the path, from the separate reactants, their complex, or any intermediate that is reached before that rise's top. B3LYP-D4, with estimated thermal terms, judges which minima off the path are so reached. But where such a minimum seemed deep enough to raise the barrier, and its way in lay within about 30 kJ/mol of that top, ωB97M-V at 25 °C settles it for all methods. Every method's barrier is along the path that is lowest by ωB97M-V, which needn't be its own lowest. Rates are Eyring's, with no tunnelling or recrossing. The continuum is that of pure water at 25 °C at every temperature, which is a rough stand-in for a hot or concentrated bath, and its own entropy is counted in the energy. Bringing molecules together costs a gas's entropy here, so a barrier from the separate reactants probably grows too fast with temperature, by roughly 15 kJ/mol in 100 K, and these rates give no reliable activation energy."}, "known_errors": "These calculations missed their check against measurements, in every method. On 31 measured rates of molecules in water, ωB97M-V's barriers are 13 kJ/mol (17%) off on average, which is over a hundredfold in rate. It orders 49 of 53 clearly different pairs of molecules' rates rightly, but its differences are about as far off as the measured ones are large. Against 19 etch rates of Si, Ge and their compounds, each taken as one site's barrier, it's 27 kJ/mol (30%) off, and orders only 16 of 21 clear pairs rightly, so it doesn't predict selectivities. Its 22 activation energies are 30 kJ/mol (51%) too low on average. No molecule tested an oxidation, fluoride's attack on Si, or any bond of Si or Ge but Si–O, and nothing tested HfO₂, ZrO₂, a low-k film or any III–V compound but AlN. For Si–Si and Si–H bonds, ωB97M-V's barriers are 4 kJ/mol (5%) off on average against five etch rates of silicon, in baths with no oxidant. In our oxidations by peroxides, ωB97M-V is on average 14 kJ/mol (about 12% of the barrier) above CCSD(T) at 100 highest saddles whose O–O is over 1.7 Å, by up to 49, but on average level with it at 292 shorter ones. So a barrier with a long O–O is probably too high, and its choice between two mechanisms with unlike O–O lengths is unreliable. The products' complex is the lowest oxidised form that was found, which may lie further steps beyond the last saddle. In our own tests, three new searches in place of the one, with an earlier and less thorough way of following them up, moved 102 barriers by 4 kJ/mol (6%) on average, 13 of them by over 10, and by at most 26. Converging and vibrating the structures again in a triple-zeta basis on every atom moved 21 smaller cases' barriers by 1.2 kJ/mol (1.4%) on average, and by at most 4. The forces leave out the grid's response. Adding it, on a finer grid, moved 34 structures' free energies by 0.3 kJ/mol on average (0.4% of a typical barrier), and by at most 3.", "separate_reactants": {"about": "The zero of every level is the cluster alone at 1 mol/L, and the etchant together with its waters at 1 mol/L, each in the continuum. That leaves out the coming together of C₂H₄O₃ and HF from a dilute bath, whose free energy is +7 kJ/mol by ωB97M-V at 1 mol/L, from three waters round each.", "cluster": {"centre": "Si2", "centre's_charge": 0.74, "centre's_neighbours": [{"atoms": "Si2–Si4", "group": "SiH₃, which leaves", "length_ang": 2.352, "bond_order": 0.97, "charge": 0.37}, {"atoms": "Si2–F1", "group": "F", "length_ang": 1.648, "bond_order": 0.59, "charge": -0.6, "hydrogen_bonds_accepted": 0, "angle_from_the_leaving_atom": 108}, {"atoms": "Si2–Si3", "group": "SiH₃", "length_ang": 2.352, "bond_order": 0.97, "charge": 0.37, "angle_from_the_leaving_atom": 114}, {"atoms": "Si2–H5", "group": "H", "length_ang": 1.486, "bond_order": 0.92, "charge": -0.14, "angle_from_the_leaving_atom": 110}], "highest_filled_eV": -9.706, "lowest_empty_eV": 0.716}, "etchant_with_its_waters": {"molecules": "C₂H₄O₃ + HF + 3 H₂O", "highest_filled_eV": -11.069}}, "mechanism": "oxidation in several steps", "lowest_path_found": [{"point": "the reactants' complex", "molecules": "C₂H₄O₃ + Si₃H₇F + HF + 3 H₂O", "free_energy_at_25_C_kJ_per_mol": {"ωB97M-V": 26.1, "PBE0-D3(BJ)": 28.7, "r²SCAN-D4": 28.9, "LC-ωPBE-D3(BJ)": 25.9, "ωB97M-V in C-PCM": 29.4}, "energy_without_thermal_terms_by_ωB97M-V_kJ_per_mol": -31.2, "centre": "Si2", "centre's_charge": 0.72, "centre's_neighbours": [{"atoms": "Si2–Si4", "group": "SiH₃, which leaves", "length_ang": 2.352, "bond_order": 0.97, "charge": 0.38}, {"atoms": "Si2–F1", "group": "F", "length_ang": 1.665, "bond_order": 0.56, "charge": -0.61, "hydrogen_bonds_accepted": 0, "angle_from_the_leaving_atom": 106}, {"atoms": "Si2–Si3", "group": "SiH₃", "length_ang": 2.353, "bond_order": 0.98, "charge": 0.37, "angle_from_the_leaving_atom": 115}, {"atoms": "Si2–H14", "group": "H", "length_ang": 1.479, "bond_order": 0.92, "charge": -0.15, "angle_from_the_leaving_atom": 114}]}, {"point": "saddle 1", "what": "Between the two ends of its descents, Si2–O5 forms and H28 moves from O5 to F10.", "unstable_mode_per_cm": "40i", "that_mode_mostly_changes": ["Si2–O5", "O5–H28", "F10–H28"], "free_energy_at_25_C_kJ_per_mol": {"ωB97M-V": 38.2, "PBE0-D3(BJ)": 37.6, "r²SCAN-D4": 34.1, "LC-ωPBE-D3(BJ)": 36.1, "ωB97M-V in C-PCM": 47.0}, "energy_without_thermal_terms_by_ωB97M-V_kJ_per_mol": -18.9, "note": "By ωB97M-V, with the thermal terms, it lies under a neighbouring minimum, and so is no barrier from that side.", "centre": "Si2", "centre's_charge": 0.72, "centre's_neighbours": [{"atoms": "Si2–Si4", "group": "SiH₃, which leaves", "length_ang": 2.354, "bond_order": 0.97, "charge": 0.36}, {"atoms": "Si2–F1", "group": "F", "length_ang": 1.704, "bond_order": 0.49, "charge": -0.65, "hydrogen_bonds_accepted": 0, "angle_from_the_leaving_atom": 99}, {"atoms": "Si2–Si3", "group": "SiH₃", "length_ang": 2.349, "bond_order": 0.97, "charge": 0.36, "angle_from_the_leaving_atom": 119}, {"atoms": "Si2–O5", "group": "O(O)", "length_ang": 2.219, "bond_order": 0.24, "charge": -0.46, "hydrogen_bonds_accepted": 1, "angle_from_the_leaving_atom": 86}, {"atoms": "Si2–H14", "group": "H", "length_ang": 1.485, "bond_order": 0.9, "charge": -0.16, "angle_from_the_leaving_atom": 118}], "other_changing_bonds": [{"atoms": "O5–H28", "length_ang": 1.269, "bond_order": 0.36}, {"atoms": "F10–H28", "length_ang": 1.091, "bond_order": 0.46}]}, {"point": "intermediate 1", "what": "an adduct", "molecules": "Si₃C₂H₁₀O₃F⁻ + HF + H₃O⁺ + 2 H₂O", "free_energy_at_25_C_kJ_per_mol": {"ωB97M-V": 38.5, "PBE0-D3(BJ)": 37.5, "r²SCAN-D4": 32.9, "LC-ωPBE-D3(BJ)": 35.7, "ωB97M-V in C-PCM": 47.5}, "energy_without_thermal_terms_by_ωB97M-V_kJ_per_mol": -14.9, "centre": "Si2", "centre's_charge": 0.74, "centre's_neighbours": [{"atoms": "Si2–Si4", "group": "SiH₃, which leaves", "length_ang": 2.358, "bond_order": 0.96, "charge": 0.34}, {"atoms": "Si2–F1", "group": "F", "length_ang": 1.742, "bond_order": 0.44, "charge": -0.67, "hydrogen_bonds_accepted": 0, "angle_from_the_leaving_atom": 94}, {"atoms": "Si2–Si3", "group": "SiH₃", "length_ang": 2.353, "bond_order": 0.96, "charge": 0.35, "angle_from_the_leaving_atom": 119}, {"atoms": "Si2–O5", "group": "O(O)", "length_ang": 2.009, "bond_order": 0.34, "charge": -0.48, "hydrogen_bonds_accepted": 1, "angle_from_the_leaving_atom": 91}, {"atoms": "Si2–H14", "group": "H", "length_ang": 1.488, "bond_order": 0.89, "charge": -0.17, "angle_from_the_leaving_atom": 120}]}, {"point": "saddle 2", "what": "Between the two ends of its descents, Si4–O5 forms, Si2–Si4 breaks, O5–O6 breaks, H21 moves from O13 to O9, H26 moves from F10 to O13 and H29 moves from O11 to F10.", "unstable_mode_per_cm": "492i", "that_mode_mostly_changes": ["O5–O6", "Si4–O5"], "free_energy_at_25_C_kJ_per_mol": {"ωB97M-V": 81.6, "PBE0-D3(BJ)": 67.5, "r²SCAN-D4": 36.8, "LC-ωPBE-D3(BJ)": 96.5, "ωB97M-V in C-PCM": 92.4}, "energy_without_thermal_terms_by_ωB97M-V_kJ_per_mol": 28.9, "centre": "Si2", "centre's_charge": 0.88, "centre's_neighbours": [{"atoms": "Si2–Si4", "group": "SiH₃, which leaves", "length_ang": 2.444, "bond_order": 0.72, "charge": 0.37}, {"atoms": "Si2–F1", "group": "F", "length_ang": 1.733, "bond_order": 0.45, "charge": -0.65, "hydrogen_bonds_accepted": 0, "angle_from_the_leaving_atom": 87}, {"atoms": "Si2–Si3", "group": "SiH₃", "length_ang": 2.354, "bond_order": 0.95, "charge": 0.33, "angle_from_the_leaving_atom": 121}, {"atoms": "Si2–O5", "group": "O(O)", "length_ang": 1.795, "bond_order": 0.52, "charge": -0.53, "hydrogen_bonds_accepted": 1, "angle_from_the_leaving_atom": 72}, {"atoms": "Si2–H14", "group": "H", "length_ang": 1.486, "bond_order": 0.89, "charge": -0.18, "angle_from_the_leaving_atom": 122}], "other_changing_bonds": [{"atoms": "Si4–O5", "length_ang": 2.545, "bond_order": 0.17}, {"atoms": "O5–O6", "length_ang": 1.651, "bond_order": 0.7}, {"atoms": "F10–H26", "length_ang": 1.07, "bond_order": 0.48}, {"atoms": "F10–H29", "length_ang": 1.561, "bond_order": 0.14}, {"atoms": "O13–H26", "length_ang": 1.305, "bond_order": 0.34}]}, {"point": "the products' complex", "molecules": "Si₃H₇OF + C₂H₄O₂ + HF + 3 H₂O", "free_energy_at_25_C_kJ_per_mol": {"ωB97M-V": -513.1, "PBE0-D3(BJ)": -486.1, "r²SCAN-D4": -492.8, "LC-ωPBE-D3(BJ)": -505.8, "ωB97M-V in C-PCM": -510.8}, "energy_without_thermal_terms_by_ωB97M-V_kJ_per_mol": -574.3, "centre": "Si2", "centre's_charge": 1.26, "centre's_neighbours": [{"atoms": "Si2–Si4", "group": "SiH₃(O), which leaves", "length_ang": 3.072, "bond_order": 0, "charge": 1.01}, {"atoms": "Si2–F1", "group": "F", "length_ang": 1.64, "bond_order": 0.59, "charge": -0.6, "hydrogen_bonds_accepted": 0}, {"atoms": "Si2–Si3", "group": "SiH₃", "length_ang": 2.347, "bond_order": 0.94, "charge": 0.35}, {"atoms": "Si2–O5", "group": "O(Si)", "length_ang": 1.648, "bond_order": 0.73, "charge": -1.0, "hydrogen_bonds_accepted": 1}, {"atoms": "Si2–H14", "group": "H", "length_ang": 1.476, "bond_order": 0.88, "charge": -0.18}]}], "barrier": {"at_25_C_kJ_per_mol": {"ωB97M-V": 81.6, "PBE0-D3(BJ)": 67.5, "r²SCAN-D4": 36.8, "LC-ωPBE-D3(BJ)": 96.5, "ωB97M-V in C-PCM": 92.4}, "range_over_the_methods_kJ_per_mol": 59.7, "that_range_as_percent_of_ωB97M-V's_barrier": 73, "by_ωB97M-V_it_runs": "from the separate reactants to saddle 2", "its_parts_by_ωB97M-V_kJ_per_mol": {"energy_in_a_vacuum": 58.3, "the_continuum": -29.4, "zero_point_energy": -0.5, "thermal_enthalpy": 0.3, "minus_T_times_entropy": 52.8}, "the_same_rise_by_the_structures'_B3LYP-D4_kJ_per_mol": 62.5}, "rates": [{"celsius": 25, "barrier_by_ωB97M-V_kJ_per_mol": 81.6, "log10_of_the_rate_per_second_with_1_mol_per_L_of_etchant_with_its_parts_together": {"ωB97M-V": -1.5, "PBE0-D3(BJ)": 1.0, "r²SCAN-D4": 6.3, "LC-ωPBE-D3(BJ)": -4.1, "ωB97M-V in C-PCM": -3.4}}, {"celsius": 80, "barrier_by_ωB97M-V_kJ_per_mol": 91.8, "log10_of_the_rate_per_second_with_1_mol_per_L_of_etchant_with_its_parts_together": {"ωB97M-V": -0.7, "PBE0-D3(BJ)": 1.4, "r²SCAN-D4": 5.9, "LC-ωPBE-D3(BJ)": -2.9, "ωB97M-V in C-PCM": -2.3}}], "net_reaction": {"about": "That bond's reaction with the neutral reagent, between separate molecules in the continuum with no explicit water, each at 1 mol/L but for water, which is pure. The path's own products may differ from these, as by taking up water. Against eight measured equilibria, ωB97M-V's net reactions are 28 kJ/mol (109%) too favourable for the four in which HF replaces a borate's OH, and 6 (47%) off on average for the rest.", "smiles": "CC(=O)OO + F[SiH]([SiH3])[SiH3] >> CC(=O)O + F[SiH]([SiH3])O[SiH3]", "free_energy_at_25_C_kJ_per_mol": {"ωB97M-V": -530.9, "PBE0-D3(BJ)": -501.8, "r²SCAN-D4": -509.1, "LC-ωPBE-D3(BJ)": -520.7, "CCSD(T)": -537.8, "ωB97M-V in C-PCM": -531.2}, "energy_without_thermal_terms_by_ωB97M-V_kJ_per_mol": -539.5}, "other_saddles_or_held_points": {"about": "These are the structures' own B3LYP-D4 energies, with no thermal terms, above the reactants' complex. None is on the paths above.", "list": [{"between": ["the reactants' complex", "the products' complex"], "is_a_saddle": true, "energy_kJ_per_mol": 49.6, "changing_bonds_ang": ["Si–Si 2.45", "Si–O 2.88", "Si–O 2.57", "O–O 1.68", "O–H 1.50", "O–H 1.04"]}]}, "starts_in_the_search": 7156, "series": ["Si(SiH₃)–SiH₃, with H or F on the centre, in which what changes is the number of F groups on the centre", "SiH(SiH₃)F–SiH₃ with each etchant"], "structures_ang": {"the separate cluster": ["F -0.343 1.756 -1.430", "Si 0.253 0.349 -0.811", "Si -1.535 -1.158 -0.560", "Si 1.355 0.847 1.206", "H 1.220 -0.153 -1.822", "H -0.989 -2.445 -0.057", "H -2.519 -0.628 0.420", "H -2.216 -1.387 -1.861", "H 1.949 -0.410 1.734", "H 0.391 1.387 2.200", "H 2.435 1.843 0.982"], "the reactants' complex": ["F -2.623 -1.253 2.504", "Si -1.109 -0.789 1.989", "Si -0.147 -2.824 1.304", "Si -0.084 0.202 3.859", "O 1.117 -0.287 -1.571", "O -0.064 -1.080 -1.670", "C -1.186 -0.366 -1.920", "C -2.369 -1.276 -2.028", "O -1.211 0.844 -2.018", "F 1.120 2.918 0.769", "O 1.256 0.249 0.992", "O 2.514 1.816 -2.957", "O 0.507 2.947 -1.529", "H -1.415 0.164 0.900", "H -0.981 -3.472 0.259", "H 1.238 -2.665 0.800", "H -0.114 -3.727 2.488", "H -0.916 -0.021 5.073", "H 1.251 -0.408 4.094", "H 0.087 1.666 3.670", "H -0.118 2.196 -1.667", "H -2.980 -1.137 -1.122", "H -2.969 -0.973 -2.898", "H -2.073 -2.329 -2.109", "H 1.266 1.235 1.017", "H 2.103 -0.036 1.371", "H 1.187 -0.102 -0.576", "H 0.852 2.946 -0.255", "H 2.109 0.945 -2.777", "H 1.297 2.687 -2.073", "H 2.454 1.927 -3.919"], "saddle 1": ["F -0.325 -0.118 -3.976", "Si -0.321 -0.287 -2.281", "Si -0.975 1.895 -1.703", "Si -1.892 -2.031 -2.095", "O -0.014 -0.515 -0.095", "O -1.235 -0.589 0.651", "C -1.301 0.289 1.657", "C -2.631 0.236 2.339", "O -0.392 1.048 1.958", "F 1.215 -2.402 0.609", "O 3.070 -1.182 2.054", "O 2.990 1.548 -0.921", "O 2.183 1.124 1.485", "H 1.117 -0.628 -2.135", "H -2.003 1.902 -0.631", "H 0.188 2.690 -1.222", "H -1.551 2.604 -2.879", "H -2.115 -2.664 -3.425", "H -1.452 -3.090 -1.150", "H -3.208 -1.517 -1.627", "H 1.179 1.059 1.536", "H -3.217 -0.636 2.026", "H -2.472 0.227 3.427", "H -3.177 1.156 2.079", "H 2.564 0.196 1.755", "H 2.982 -1.402 2.995", "H 2.768 0.785 -1.480", "H 0.634 -1.541 0.275", "H 2.415 -1.753 1.581", "H 2.515 2.294 -1.323", "H 2.460 1.301 0.516"], "intermediate 1": ["F 1.622 0.321 -3.287", "Si 0.820 0.260 -1.743", "Si 0.862 2.603 -1.530", "Si -1.111 -0.788 -2.598", "O 0.118 0.077 0.130", "O -1.199 0.631 0.256", "C -1.362 1.351 1.374", "C -2.728 1.961 1.431", "O -0.495 1.490 2.220", "F 1.938 -1.865 2.811", "O 2.008 0.499 2.515", "O 0.076 -2.246 1.037", "O 0.781 -3.779 -0.912", "H 1.885 -0.564 -1.110", "H 0.175 3.145 -0.329", "H 2.275 3.079 -1.481", "H 0.240 3.240 -2.726", "H -0.773 -1.638 -3.775", "H -1.807 -1.653 -1.607", "H -2.099 0.223 -3.072", "H 0.016 -4.042 -1.450", "H -3.385 1.571 0.644", "H -3.161 1.770 2.423", "H -2.616 3.050 1.309", "H 2.272 0.957 3.330", "H 1.095 0.828 2.301", "H 0.361 -2.864 0.274", "H 0.796 -2.240 1.729", "H 1.982 -0.816 2.709", "H 0.051 -1.262 0.649", "H 1.363 -3.299 -1.524"], "saddle 2": ["F -2.074 3.238 -0.870", "Si -1.423 1.755 -0.254", "Si -1.486 0.645 -2.329", "Si 0.541 3.046 0.418", "O -0.311 0.657 0.629", "O -0.864 -0.882 0.851", "C -0.858 -1.254 2.112", "C -0.557 -0.259 3.188", "O -1.111 -2.444 2.339", "F 1.147 -2.832 -1.006", "O 1.817 -0.440 -0.361", "O 2.559 0.948 -2.368", "O -0.590 -3.948 0.167", "H -2.561 1.524 0.673", "H -2.794 0.838 -3.015", "H -0.440 1.211 -3.232", "H -1.230 -0.817 -2.232", "H 0.083 3.900 1.548", "H 0.867 3.931 -0.735", "H 1.797 2.376 0.833", "H -0.839 -3.433 0.987", "H -1.219 0.613 3.094", "H 0.476 0.103 3.072", "H -0.679 -0.734 4.168", "H -0.291 -4.821 0.472", "H 0.372 -3.333 -0.464", "H 1.004 0.036 0.027", "H 1.811 1.169 -2.948", "H 1.536 -1.370 -0.624", "H 2.116 0.080 -1.200", "H 3.201 0.499 -2.942"], "the products' complex": ["F -2.561 1.592 -2.590", "Si -1.693 1.051 -1.308", "Si -1.236 -1.207 -1.761", "Si 0.257 3.160 -0.220", "O -0.373 2.036 -1.276", "O -0.251 0.016 0.870", "C -0.769 -0.332 1.936", "C -1.690 0.553 2.719", "O -0.584 -1.523 2.458", "F 2.901 -2.532 -0.180", "O 2.018 0.963 -2.491", "O 2.300 -0.242 -0.083", "O 0.642 -3.337 1.057", "H -2.564 1.331 -0.149", "H 0.216 -1.492 -1.775", "H -1.907 -2.044 -0.737", "H -1.801 -1.556 -3.093", "H 0.536 4.390 -0.995", "H 1.513 2.640 0.359", "H -0.732 3.440 0.845", "H -0.043 -2.149 1.863", "H -1.518 1.605 2.463", "H -1.572 0.385 3.798", "H -2.726 0.289 2.447", "H 0.847 -4.078 1.648", "H 1.493 -3.110 0.616", "H 1.890 0.336 -3.220", "H 2.647 -1.496 -0.163", "H 1.135 1.350 -2.334", "H 2.239 0.164 -0.990", "H 1.383 -0.205 0.283"]}, "run_times": ["search by a learned potential (OrbMol-v2) plus a model of solvation (31 atoms): 811 s on 32 vCPUs (Intel Xeon).", "convergence of saddles, with the descents to their ends, by B3LYP-D4 in C-PCM water, in PySCF, 3 runs (31 atoms): 1,459 to 4,212 s each on 16 vCPUs (AMD EPYC, Intel Xeon).", "relaxation of the lowest candidates by B3LYP-D4 in C-PCM water, in PySCF, 4 runs (31 atoms): 227 to 885 s each on 16 vCPUs (AMD EPYC, Intel Xeon).", "vibrations by B3LYP-D4 in C-PCM water, in PySCF, 5 runs (31 atoms): 949 to 1,188 s each on 32 vCPUs (AMD EPYC, Intel Xeon).", "def2-TZVPD single points in PySCF, in four functionals in SMD water, and in ωB97M-V also in C-PCM and a vacuum, 7 runs (31 atoms): 854 to 1,286 s each on 8 vCPUs (Intel Xeon).", "search by a learned potential (OrbMol-v2) plus a model of solvation, 3 runs (11 to 20 atoms): 21 to 1,059 s each on 16 vCPUs (AMD EPYC).", "relaxation of the lowest candidates by B3LYP-D4 in C-PCM water, in PySCF, 5 runs (8 to 20 atoms): 19 to 468 s each on 4 vCPUs (AMD EPYC).", "vibrations by B3LYP-D4 in C-PCM water, in PySCF, 4 runs (8 to 12 atoms): 50 to 217 s each on 4 vCPUs (AMD EPYC).", "vibrations by B3LYP-D4 in C-PCM water, in PySCF (20 atoms): 291 s on 16 vCPUs (AMD EPYC).", "search by a learned potential (OrbMol-v2) plus a model of solvation, 2 runs (8 to 9 atoms): 22 to 279 s each on 4 vCPUs (AMD EPYC).", "def2-TZVPD single points in PySCF, in four functionals in SMD water, and in ωB97M-V also in C-PCM and a vacuum, 5 runs (8 to 20 atoms): 44 to 372 s each on 4 vCPUs (AMD EPYC)."]}